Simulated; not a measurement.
{"formula": "KNiScF6", "space_group": "Imma", "property": "effective masses", "method": {"name": "r²SCAN+U without spin–orbit coupling or phonons, as the bare bands' conductivity masses, averaged over each edge's carriers at 300 K", "program": "The DFT code and BoltzTraP2 26.3.1"}, "notes": ["A carrier's mass is the harmonic mean over directions.", "The distance to the next band is the least at one k-point, among the states within 0.1 eV of the edge.", "The moments are held in their order, which a real crystal may have lost at 300 K. Another order, even of nearly the same energy, can halve or double a heavy mass.", "Values are capped at 50 mₑ. A heavier mass is only rough, and the interpolation's noise can make it far too light.", "These masses can depend strongly on the U, and with the same U two codes differed by a quarter in one of our tests. Real carriers in such a crystal may hop as small polarons, which are left out.", "Coordinates of k are in the reciprocal axes of the conventional cell.", "The remaining notes are on the crystal's structure and ground state.", "In our tests on five chlorides and bromides, the gap in r²SCAN with a U was up to 1.5 eV too narrow. We have tested no fluoride, whose gap may be several eV too narrow.", "r²SCAN+U can choose the wrong magnetic order, or give one to a crystal that really has none."], "caution": "Some of these results are doubtful; see the notes after them.", "structure": {"cell": {"a": 7.273, "b": 7.599, "c": 10.586}, "sites": [["K", "4e", 0, 0.25, 0.5605], ["Ni", "4c", 0.25, 0.25, 0.25], ["Sc", "4a", 0, 0, 0], ["F", "4e", 0, 0.25, 0.3162], ["F", "4e", 0, 0.25, 0.9307], ["F", "16j", 0.203, 0.0611, 0.1195]], "relaxed_in": "r²SCAN+U (U = 2.4 eV on Ni)", "starting_structure": "a calculated one from the Alexandria database"}, "values": {"electron_mass_mₑ": 3.7, "electron_masses_by_direction_mₑ": {"along c": 2.7, "along b": 3.9, "along a": 5.7}, "electron_density_of_states_mass_mₑ": 6.2, "effective_density_of_conduction_states_at_300_K_per_cm3": 3.9e+20, "conduction_bottom_at": "zone-boundary point k = (0.5, 0, 0.5)", "distance_to_the_next_conduction_band_of_its_spin_eV": 0.26, "hole_mass_mₑ": 5.5, "hole_masses_by_direction_mₑ": {"along a": 1.9, "along c": "over 50", "along b": "over 50"}, "hole_density_of_states_mass_mₑ": 15, "effective_density_of_valence_states_at_300_K_per_cm3": 1.4e+21, "valence_top_at": "Γ", "distance_to_the_next_valence_band_of_its_spin_eV": 0.08}, "ground_state": {"method": "r²SCAN+U", "program": "dft", "energy_above_hull_meV_per_atom": 61, "magnetic_order": "antiferromagnetic"}, "notes_on_the_results": {"notes": ["The conduction band comes within 0.02 eV of its bottom at Γ too.", "Holes, whose edge lies at Γ: 1.85 mₑ along a, 630 along c and 990 along b, with a harmonic mean of 5.52. Their density-of-states mass, with all bands and valleys, is 14.6 mₑ. At the edge's own wavevector, the next band of its spin lies 0.15 eV lower. Among the states within 0.1 eV of the edge, that vertical distance falls to about 0.08 eV."], "on_the_method": {"known_error": "We have no test on magnets or on bands as narrow as its electrons' and holes', whose masses depend strongly on the functional and the U, and whose real carriers often hop as small polarons."}}, "run_times": {"this_property": ["r²SCAN+U single point with band energies, 6 runs (18 atoms, 5×5×5 k-mesh, spin-polarised): from 23 s (bands at 1 k-point) to 72 s (bands at 320 k-points) on 16 vCPUs (Intel Xeon), summing to 5.3 min.", "BoltzTraP2, band interpolation and Boltzmann transport (18 atoms, 14 bands, 568 irreducible k-points): 8 s on 4 vCPUs (Intel Xeon).", "Together these used 86 vCPU-minutes."]}}